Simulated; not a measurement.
{"formula": "CuSbS2", "space_group": "Pnma", "property": "the optical frequencies, with the atoms that move in each", "method": {"name": "lattice dynamics at Γ, starting from the crystal as relaxed in vdW-DF2", "program": "VASP 6.6.1", "run_in": "vdW-DF2", "as_run": ["VASP calculated the vibrations at Γ from displacements in vdW-DF2, for the relaxed crystal."], "in_general": "The harmonic frequencies at the zone centre of the primitive cell are calculated in the ground state's own method and magnetic order, for a metal or an insulator. They leave out the longitudinal shift, anharmonicity and the rest of the zone, so they can't show that a crystal is stable. Against 15 or more crystals' measurements, r²SCAN's and HSE06's highest frequency was typically 2 or 3% off, more if soft. Our DFT code gives the force constants, or VASP the forces on displaced atoms, from which our own scripts take them. The scripts impose the crystal's symmetry and the acoustic sum rule, and find the modes."}, "notes": ["VASP calculated the vibrations at Γ from displacements in vdW-DF2, for the relaxed crystal."], "values": {"lowest_optical_vibration_at_Γ_in_cm⁻¹": 31, "highest_vibration_at_Γ_without_the_longitudinal_shift_in_cm⁻¹": 292}, "structure": {"cell": {"a": 6.363, "b": 3.971, "c": 15.392}, "sites": [["Cu", "4c", 0.2564, 0.25, 0.1745], ["Sb", "4c", 0.253, 0.25, 0.9273], ["S", "4c", 0.1309, 0.25, 0.3213], ["S", "4c", 0.3673, 0.25, 0.6021]], "relaxed_in": "vdW-DF2", "starting_structure": "a measured one from the Crystallography Open Database"}, "notes_on_the_results": {"notes": ["Optical vibrations at Γ in cm⁻¹, each with the element that has the largest share of its kinetic energy: 31 (66% Sb), 33 (44% Cu), 34 (72% Sb), 40 (61% Sb), 42 (77% Sb), 46 (62% Sb), 54 (75% Cu), 55 (72% Cu), 56 (54% Cu), 57 (69% Cu), 60 (45% Sb), 61 (47% Cu), 69 (72% Cu), 84 (64% Sb), 89 (76% Sb), 101 (71% Cu), 106 (68% Cu), 109 (74% Cu), 110 (81% Cu), 115 (42% Cu), 117 (63% Cu), 136 (56% S), 145 (75% S), 147 (85% S), 149 (86% S), 165 (73% S), 167 (89% S), 170 (89% S), 187 (82% S), 194 (87% S), 199 (87% S), 200 (93% S), 202 (81% S), 204 (84% S), 205 (82% S), 234 (89% S), 235 (88% S), 250 (87% S), 252 (84% S), 269 (87% S), 269 (86% S), 287 (89% S), 289 (90% S), 291 (85% S), 292 (87% S). In a polar crystal these are the transverse frequencies.", "Each element's frequency in cm⁻¹, if one of its atoms moved in every primitive cell, all in step, with the other atoms held, as a root mean square over sites and directions: Cu 98, Sb 113 and S 205. That leaves out the forces between an atom and its own copies, the nearest 4.0 Å away, so an atom that moved alone could be far faster. The root mean square of all the frequencies at Γ, with the three acoustic ones as zero, is 163 cm⁻¹."]}, "run_times": {"this_calculation": ["VASP, vdW-DF2 forces in one displaced cell for Γ phonons, 32 runs (16 atoms): from 4.7 min (100 k-points) to 32 min (396 k-points) on 16 vCPUs, summing to 7.5 h."]}}